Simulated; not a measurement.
{"formula": "MgCd2ZnTe4", "space_group": "I-4", "property": "point defect", "of": {"defect": "Mg vacancy"}, "method": {"name": "r²SCAN+rVV10 supercell at one k-point, searched from several starting structures in PBEsol, corrected for its size, and set against HSE06's band edges", "program": "VASP 6.6.1, with our DFT code for the band edges and the permittivity, and pydefect 0.10.1 for the correction", "known_error": "This sort of defect wasn't checked systematically, but donors' levels deeper than 0.1 eV were 0.4 eV from measured ones on average, and anion vacancies' 0.6 eV, and localised holes were up to 0.8 eV too deep; formation energies were 0.5 eV off for Schottky and Frenkel pairs, nearly all in halides, and a like calculation of neutral oxygen vacancies was 0.8 eV off."}, "notes": ["Charges from +4 to −2 were calculated, in a supercell of 48 atoms whose images lie 11.9 Å apart. There, at one mean-value k-point, away from Γ, VASP relaxed 31 defect structures with PBEsol, and then, with r²SCAN+rVV10, the best at each charge that the defect held. A relaxation stops, often at its first step in the second functional, once it is predicted to gain under 4 meV more in the first or 8 meV in the second, and that gain is counted. One that runs out of steps may have up to 50 meV left. The size correction (after Kumagai and Oba) uses a static permittivity of 9.5 to 9.6 by axis.", "The remaining notes are on the crystal's structure and ground state.", "The gap in r²SCAN+rVV10 is typically 20 to 30% too narrow, by our tests.", "With spin–orbit coupling a gap in r²SCAN+rVV10 is usually too narrow, so it needn't be nearer the real one than the gap without."], "caution": "Some of these results are doubtful; see the notes after them.", "values": {"host_band_gap_eV": 2.14, "stable_charges": [0, -1, -2], "further_charges_may_be_stable": true, "transition_levels": [{"charges": "0/-1", "above_valence_band_eV": null, "below_conduction_band_eV": null}, {"charges": "-1/-2", "above_valence_band_eV": 0.81, "below_conduction_band_eV": 1.33, "kind": "hole localised at the defect"}], "formation_energy_with_fermi_level_at_valence_band_top_eV": {"0": 1.94, "-1": 2.37, "-2": 3.18}, "formation_energy_with_fermi_level_in_mid_gap_eV": 1.04, "growth_for_these_energies": {"favours_the_defect": "most", "chemical_potentials_from_elements_at_0_K_eV": {"Mg": -1.97}, "in_equilibrium_with": ["the phases into which the crystal would decompose, in its place", "solid MgTe from the Materials Project", "solid MgTe₂ from the Materials Project"]}, "opposite_growth": {"chemical_potentials_from_elements_at_0_K_eV": {"Mg": -1.02}, "in_equilibrium_with": ["the phases into which the crystal would decompose, in its place", "elemental Cd", "solid CdTe from the Materials Project", "solid MgTe from the Materials Project"], "adds_to_formation_energy_eV": 0.95}, "unpaired_electrons": {"0": 0, "-1": 1, "-2": 0}}, "structure": {"cell": {"a": 6.387, "c": 12.766}, "sites": [["Mg", "2a", 0, 0, 0], ["Cd", "2b", 0, 0, 0.5], ["Cd", "2c", 0, 0.5, 0.25], ["Zn", "2d", 0, 0.5, 0.75], ["Te", "8g", 0.2345, 0.2593, 0.8711]], "relaxed_in": "r²SCAN+rVV10", "starting_structure": "a calculated one from the Open Quantum Materials Database"}, "ground_state": {"method": "r²SCAN+rVV10", "program": "our DFT code", "energy_above_hull_meV_per_atom": 8, "magnetic_order": "none"}, "notes_on_the_results": {"notes": ["Aligned by the mean electrostatic potential, HSE06's valence-band top lies 0.25 eV below r²SCAN+rVV10's, and its conduction-band bottom 0.16 eV above r²SCAN+rVV10's, whose gap is 1.74 eV with the supercell's settings. These values leave out spin–orbit coupling, which narrows the ground state's gap by 0.26 eV. Unless it is said below, a deep level stays put while those edges move, so its depth changes by that edge's shift.", "The level (0/−1) isn't settled, since if the localised hole comes out too deep, it comes out too near the valence band. The crossing (0/−2) doesn't depend on that, and lies 0.62 eV above the valence-band top. At the level (−1/−2) the hole is localised on a single Te (one with 2 Cd and 1 Zn neighbours). Its energy is taken from the orbital that it empties, in the distorted cell with that orbital filled, since r²SCAN would spread it out, and moves with the valence-band top from r²SCAN to HSE06. In our tests holes that spread this far over their neighbours came out 0.2 to 0.3 eV too deep in a cell of the usual size.", "At a charge of −2, its 4 nearest Te (at first 2.77 Å away) move about 0.3 Å inwards. At a charge of 0, one Te atom nearby moves 1.1 Å towards the site, and then has 2 Cd at 2.86 Å and 1 Te at 2.85 Å, while one other Te atom moves 0.7 Å towards the site. At a charge of −1 the defect has the localised hole. 52% of its orbital is on one Te, with 14% in all on two more Te, up to 4.4 Å away. The first Te's bond to Zn, of 2.60 Å, lengthens by 0.10 Å, and its 2 bonds to Cd, of 2.79 Å, lengthen by 0.05 Å. The Te moves 0.33 Å relative to those neighbours.", "These energies put the crystal 8 meV per atom above its competing phases of other formulas, which is within the functional's error, so it is taken as level with them, which narrows the chemical potentials' range or fixes them.", "The following capture's numbers are only for information, and aren't settled, since the carrier is loosely trapped, and in GaN such a one's emission came out 0.8 eV too low. At a charge of −1 the defect can capture an electron from the conduction-band bottom, which frees 1.33 eV. The atoms then move, by 5.6 amu^½ Å in mass-weighted distance, and give 0.31 eV to phonons, so the emission peaks at 1.02 eV. Of that relaxation, 0.08 eV is the correction for the cell's size, mostly for the ions' polarisation beyond it. The motion and its forces are only those within the cell. By the forces that set off that motion, the phonons' mean energy is 13 meV, and so the Huang–Rhys factor is 24. That makes the band 0.15 eV wide at half its height in the cold, and 0.30 eV at 300 K. The two states' parabolas cross 0.84 eV up, which is the classical barrier to capture without light. Any error in HSE06's gap passes into these energies.", "At a charge of 0 or above, the vacancy's holes can bond the anions around it in many ways. So further starting structures brought those anions together, or moved one towards the empty site. The most promising new structures, if any, were also relaxed in r²SCAN+rVV10, and count where it finds them clearly lower. A still lower one isn't ruled out. At a charge of +2, r²SCAN+rVV10's own state would be stable. It is left out, since this method can't put a further hole's energy on the same footing as the trapped first one's, so the defect may well turn positive.", "These further numbers aren't settled. A state at a charge of +2 isn't counted, since this method can't put a further, loosely held hole on the same footing as the trapped first one. If it is counted, then by r²SCAN+rVV10's own states, at +4, +3, +2, +1, 0, −1 and −2, without the trapped one, (+2/0) lies 0.21 eV above the valence-band top.", "These numbers aren't settled, and are only for information. Counted from the valence-band top, the runs put the level (0/−1) at 0.43 eV.", "With the Fermi level less than 0.55 eV below the conduction-band bottom its energy is below zero, so it would form until it had pushed the Fermi level back.", "The charge −1 is stable by only 0.19 eV, which is within this method's error, so it may not be stable at all. Only the nearest neighbours are listed, so longer bonds may be left out."]}, "run_times": {"this_property": ["Our DFT code, r²SCAN single point, 2 runs (8 atoms): 14 s (128 k-points) and 20 s (32 k-points) on 4 vCPUs.", "Our DFT code, r²SCAN single point with band energies (8 atoms, 32 k-points, bands at 49 k-points): 5 s on 16 vCPUs (AMD EPYC).", "Our DFT code, r²SCAN single point with band energies, 2 runs (8 atoms): 6 s (75 k-points, bands at 4 k-points) and 12 s (32 k-points, bands at 13 k-points) on 4 vCPUs.", "Our DFT code, HSE06 single point with band energies (8 atoms, 32 k-points, bands at 1 k-point): 43 s on 16 vCPUs (Intel Xeon).", "Our DFT code, r²SCAN DFPT Γ-point phonons, permittivity and Born charges with their ground state (8 atoms, 75 k-points, 7×7×7 k-mesh for the density and further k-points of its own for the field's response): 3.4 min on 4 vCPUs (Intel Xeon 6975P-C).", "pydefect, finite-size charge corrections, 35 runs: 2 to 3 s each on 4 vCPUs, summing to 73 s.", "Its runs, timed or not, include those on the perfect crystal, and any on an element, but not those behind its hull of competing phases."]}}